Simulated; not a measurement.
{"material": "amorphous SiO₂/largely crystalline HfO₂ with an oxide layer of 50% Gd and 50% Ho", "family": "dipole layers between amorphous silica and largely crystalline hafnia", "design": {"dopant": "Ho", "codopant": "Gd", "share": 50}, "added_cations_1e14_per_cm2": {"Gd": 3.63, "Ho": 3.63}, "method": "Learned potentials made this structure. NEP89 quenched the two films, and PET-MAD relaxed them, and then, with every mass set to 25 u, melted the middle of the stack at 5000 K, held it at 3200 K for 4.5 ps, cooled it to 1400 K in 9 ps and then to 100 K, and relaxed it. r²SCAN in VASP at 420 eV (PAW, Γ point, dipole correction) then relaxed it for up to 12 steps, towards 0.12 eV/Å. Atoms tagged 0 stayed where the potentials put them, and those tagged 2 moved as one body. A threshold shift is the vacuum step of a blank, which is the same stack with a layer of HfO₂, less this stack's. The learned potential is poor for open 4f shells, so it melted Y in place of Gd, and only the DFT relaxation tells the two apart. There Gd is trivalent, with its 4f electrons held in the core, so their levels are left out of the gap. The learned potential is poor for open 4f shells, so it melted Y in place of Ho, and only the DFT relaxation tells the two apart. There Ho is trivalent, with its 4f electrons held in the core, so their levels are left out of the gap. Our DFT code has no PAW file of Eu, Gd or Yb with 4f in the core, so VASP calculated these cells. The undoped ones are our DFT code's.", "check_against_measurements": "This method missed its check: for six elements, differences between mean shifts were 0.32 V off, where 0.25 was allowed and predicting no change gives 0.44. That supports a large change's direction, and not its size. The other quantities are unchecked. Measured with Gd alone, in other stacks: about −0.35 V from a cap of unknown dose, though +0.11 V without the gate's silicon overlayer (Caraveo-Frescas et al., Applied Physics Letters, 2012). No measured shift was compared for Ho.", "limits": "There is no silicon channel, gate metal or fixed charge, and the layer was put at the interface by hand. The potentials have no explicit long-range electrostatics. PET-MAD's energies favour large dipoles more than r²SCAN's do, so it probably exaggerates differences between layers. The slab's free faces can set its gap. The melt's height is fixed by an assumed volume for each oxide, which the added thickness mostly repeats.", "note": "This is one small glass. Its step scatters from glass to glass by 0.6 to 1.2 V, depending on the layer, so only the mean of many is a prediction. A state's shares are of its weight inside VASP's PAW spheres, and another division would give other shares.", "caution": "Some of these results are doubtful; see the notes after them.", "zero_of_the_shifts": "The blank only adds HfO₂ to HfO₂, which should shift nothing, yet its vacuum step lies 0.26 ± 0.05 V from that of the stack with no layer, for an unknown cause. So the zero of these shifts is unsure by about that much, and those from the blank were mostly more negative than the measured ones.", "threshold_shift_of_all_cells_V": {"mean": -0.358, "standard_error": 0.07, "cells": 127, "mean_from_the_stack_with_no_layer": -0.099}, "r2SCAN": {"vacuum_step_hafnia_less_silica_eV": -0.116, "slab_gap_eV": 4.167, "highest_filled_state_shares": {"O": 0.95, "Si": 0.0, "Hf": 0.05, "Ho": 0.0, "Gd": 0.0}, "lowest_empty_state_shares": {"O": 0.34, "Si": 0.12, "Hf": 0.07, "Ho": 0.3, "Gd": 0.17}, "threshold_shift_V": -0.68, "largest_force_left_eV_per_angstrom": 0.472, "dopants": {"Gd": {"effective_coordination_number": 5.11, "oxygen_bond_angstrom": 2.276, "share_of_its_oxygens_on_Si": 0.5, "share_of_its_oxygens_on_Hf": 0.44}, "Ho": {"effective_coordination_number": 4.99, "oxygen_bond_angstrom": 2.238, "share_of_its_oxygens_on_Si": 0.29, "share_of_its_oxygens_on_Hf": 0.59}}, "Si_O_Si_bridges": 42, "oxygens_on_one_Si": 12, "O_O_bonds": 0}, "structure_from_the_learned_potentials": {"cell_angstrom": [10.5, 10.5, 29.0], "elements": "O Si O O Si O O O Si O O O Si Si O O Si O O Si Si Si O O O O O O O Si Si O O Si O Si Si O Si O O O O O O O Si O O Si O Si O Si O Si O O O Si O O O Si O O Si Si O O O O O O Hf O O Hf O Hf O Hf O O Hf O O O O O O Hf O O Hf Hf O O Hf O Hf O O O O O O Hf Hf Hf O Hf O Hf Hf O Hf O O O O Hf O O O Hf Hf O O Hf O O O Hf O O Hf O O O Hf O O O Ho Gd O O O O O Gd O Ho O O Gd O O Gd Ho Ho O O", "tags": "11101001111001111000000001101101110011010000100011111010011010010000101122212222121121212211212111112211211111222112112211221221122212111222122111111111111111111111", "positions_angstrom": [[0.524, 7.741, 12.064], [2.866, 5.686, 14.571], [5.913, 6.037, 9.182], [5.727, 4.44, 7.257], [6.013, 8.155, 11.007], [9.86, 3.636, 5.857], [4.069, 10.345, 7.596], [7.461, 7.841, 10.292], [1.923, 1.018, 10.802], [6.727, 3.708, 9.514], [5.855, 7.216, 12.339], [3.89, 1.062, 5.253], [5.192, 7.603, 6.041], [8.068, 1.376, 14.995], [1.052, 5.684, 10.583], [3.154, 5.944, 9.171], [1.614, 6.474, 9.27], [2.062, 2.992, 5.606], [9.553, 6.292, 6.015], [6.739, 4.906, 8.415], [4.602, 10.347, 6.051], [10.162, 10.208, 6.483], [0.714, 2.523, 7.794], [4.682, 3.587, 5.169], [3.867, 2.398, 7.512], [2.007, 4.506, 15.232], [4.801, 1.199, 12.106], [0.279, 1.008, 5.686], [8.935, 2.354, 9.147], [8.509, 8.633, 9.336], [3.622, 2.554, 5.892], [1.465, 8.061, 9.621], [7.092, 1.588, 16.337], [0.65, 8.787, 10.84], [6.201, 0.14, 6.218], [4.479, 6.776, 8.885], [3.807, 2.434, 12.561], [1.576, 10.024, 11.327], [4.22, 1.172, 8.538], [3.0, 1.073, 9.616], [7.399, 4.626, 5.281], [4.439, 8.884, 5.343], [8.222, 4.952, 7.728], [5.248, 6.187, 5.247], [5.522, 1.102, 9.455], [1.017, 6.368, 7.723], [5.783, 4.693, 5.664], [9.318, 7.638, 8.351], [3.672, 2.323, 14.176], [0.953, 6.154, 12.194], [6.097, 9.717, 11.374], [5.917, 0.77, 11.012], [4.508, 5.303, 14.479], [8.778, 4.847, 6.182], [8.361, 10.251, 14.978], [7.301, 9.563, 6.721], [8.658, 9.953, 5.942], [0.516, 1.554, 10.244], [2.322, 2.002, 12.017], [10.303, 7.266, 7.107], [9.426, 2.287, 14.909], [10.142, 0.188, 8.037], [4.367, 7.405, 7.412], [7.883, 2.84, 10.277], [7.586, 9.566, 8.324], [0.325, 8.695, 6.453], [10.347, 1.604, 8.805], [0.586, 2.57, 6.178], [8.198, 3.898, 11.46], [6.732, 8.081, 6.318], [9.659, 9.262, 10.324], [4.72, 7.947, 10.015], [8.822, 9.492, 21.816], [5.323, 6.769, 22.016], [1.824, 8.244, 23.401], [7.107, 8.102, 19.856], [3.565, 1.848, 23.825], [0.07, 0.407, 22.295], [5.316, 4.24, 21.819], [0.07, 5.656, 22.302], [8.682, 5.389, 18.065], [5.325, 8.243, 23.406], [6.579, 6.54, 16.184], [3.526, 2.886, 19.793], [7.071, 0.405, 22.302], [2.204, 8.002, 18.026], [7.069, 1.845, 23.83], [8.886, 2.563, 18.198], [0.073, 9.539, 23.768], [1.821, 6.769, 22.014], [0.411, 0.454, 16.398], [8.848, 4.08, 19.643], [1.82, 1.52, 22.009], [8.623, 8.077, 17.78], [8.817, 2.992, 23.406], [1.866, 9.181, 19.768], [3.657, 0.129, 20.169], [5.347, 0.163, 18.21], [7.069, 1.487, 18.437], [0.049, 5.365, 20.088], [1.817, 2.991, 23.403], [7.076, 9.539, 23.779], [5.254, 5.31, 18.061], [1.688, 2.642, 17.888], [3.572, 7.099, 23.825], [1.92, 0.08, 18.37], [3.629, 5.377, 20.193], [5.323, 4.007, 19.666], [0.089, 1.387, 18.516], [3.629, 6.648, 18.611], [0.069, 1.844, 23.826], [3.571, 5.656, 22.3], [8.822, 6.77, 22.014], [3.624, 1.358, 18.439], [1.778, 4.048, 19.652], [8.82, 1.522, 22.013], [9.477, 9.516, 16.426], [0.133, 2.859, 19.932], [3.575, 9.542, 23.777], [0.074, 7.097, 23.83], [1.982, 5.41, 18.181], [8.808, 9.214, 19.705], [5.328, 9.49, 21.82], [5.321, 1.518, 22.016], [7.005, 5.427, 20.064], [8.824, 8.243, 23.403], [7.07, 5.655, 22.304], [0.074, 8.156, 19.636], [5.345, 2.705, 17.963], [3.57, 0.406, 22.299], [7.06, 4.288, 23.78], [1.827, 9.49, 21.816], [3.331, 1.043, 16.398], [5.317, 2.993, 23.405], [7.122, 0.15, 20.11], [0.027, 0.145, 20.163], [5.342, 9.257, 19.703], [8.811, 4.242, 21.822], [7.074, 7.095, 23.831], [1.817, 4.24, 21.82], [7.037, 6.718, 18.274], [0.062, 4.287, 23.776], [3.566, 4.29, 23.777], [7.044, 2.901, 19.894], [6.0, 4.499, 15.928], [8.977, 3.849, 13.458], [3.601, 8.067, 20.101], [0.346, 8.162, 16.123], [10.382, 5.298, 12.976], [3.086, 7.104, 15.397], [4.447, 9.409, 15.046], [1.752, 2.407, 15.669], [5.231, 7.883, 18.149], [5.266, 7.49, 14.689], [4.408, 3.774, 11.958], [6.973, 1.795, 13.894], [2.36, 9.21, 16.242], [7.132, 4.737, 14.04], [7.332, 1.534, 11.065], [5.137, 0.897, 15.074], [0.124, 6.682, 18.002], [6.104, 4.96, 12.176], [8.868, 0.064, 18.133], [2.368, 6.069, 13.033]]}, "structure_after_r2SCAN": {"cell_angstrom": [10.5, 10.5, 29.0], "elements": "O Si O O Si O O O Si O O O Si Si O O Si O O Si Si Si O O O O O O O Si Si O O Si O Si Si O Si O O O O O O O Si O O Si O Si O Si O Si O O O Si O O O Si O O Si Si O O O O O O Hf O O Hf O Hf O Hf O O Hf O O O O O O Hf O O Hf Hf O O Hf O Hf O O O O O O Hf Hf Hf O Hf O Hf Hf O Hf O O O O Hf O O O Hf Hf O O Hf O O O Hf O O Hf O O O Hf O O O Ho Gd O O O O O Gd O Ho O O Gd O O Gd Ho Ho O O", "tags": "11101001111001111000000001101101110011010000100011111010011010010000101122212222121121212211212111112211211111222112112211221221122212111222122111111111111111111111", "positions_angstrom": [[0.498, 7.744, 12.04], [3.113, 5.827, 14.297], [5.907, 6.028, 9.186], [5.727, 4.44, 7.257], [6.063, 8.173, 10.946], [9.86, 3.636, 5.857], [4.069, 10.345, 7.596], [7.492, 7.815, 10.241], [1.954, 1.027, 10.828], [6.72, 3.668, 9.449], [5.956, 7.268, 12.29], [3.89, 1.062, 5.253], [5.192, 7.603, 6.041], [8.548, 1.247, 14.608], [1.026, 5.697, 10.53], [3.155, 5.949, 9.161], [1.622, 6.499, 9.252], [2.062, 2.992, 5.606], [9.553, 6.292, 6.015], [6.739, 4.906, 8.415], [4.602, 10.347, 6.051], [10.162, 10.208, 6.483], [0.714, 2.523, 7.794], [4.682, 3.587, 5.169], [3.867, 2.398, 7.512], [2.312, 4.642, 15.0], [4.989, 1.253, 12.073], [0.279, 1.008, 5.686], [8.97, 2.403, 9.076], [8.529, 8.645, 9.325], [3.622, 2.554, 5.892], [1.48, 8.088, 9.612], [7.615, 1.309, 15.996], [0.652, 8.802, 10.837], [6.201, 0.14, 6.218], [4.479, 6.776, 8.885], [3.979, 2.509, 12.428], [1.573, 10.04, 11.347], [4.22, 1.172, 8.538], [3.028, 1.07, 9.639], [7.399, 4.626, 5.281], [4.439, 8.884, 5.343], [8.222, 4.952, 7.728], [5.248, 6.187, 5.247], [5.552, 1.113, 9.399], [1.017, 6.368, 7.723], [5.783, 4.693, 5.664], [9.318, 7.638, 8.351], [4.056, 2.589, 14.037], [1.025, 6.185, 12.133], [6.184, 9.736, 11.282], [6.033, 0.786, 10.922], [4.741, 5.444, 14.099], [8.778, 4.847, 6.182], [8.882, 10.143, 14.495], [7.301, 9.563, 6.721], [8.658, 9.953, 5.942], [0.553, 1.571, 10.24], [2.46, 1.952, 12.065], [10.303, 7.266, 7.107], [9.897, 2.182, 14.547], [10.142, 0.188, 8.037], [4.367, 7.405, 7.412], [7.923, 2.885, 10.208], [7.586, 9.566, 8.324], [0.325, 8.695, 6.453], [10.347, 1.604, 8.805], [0.586, 2.57, 6.178], [8.245, 3.987, 11.334], [6.732, 8.081, 6.318], [9.671, 9.291, 10.306], [4.74, 7.957, 10.002], [9.231, 9.582, 21.406], [5.732, 6.859, 21.606], [2.233, 8.334, 22.991], [7.478, 8.189, 19.475], [3.974, 1.938, 23.415], [0.479, 0.497, 21.885], [5.725, 4.33, 21.409], [0.479, 5.746, 21.892], [9.094, 5.475, 17.718], [5.734, 8.333, 22.996], [6.913, 6.541, 15.889], [3.961, 2.994, 19.34], [7.48, 0.495, 21.892], [2.604, 8.114, 17.677], [7.478, 1.935, 23.42], [9.285, 2.636, 17.814], [0.482, 9.629, 23.358], [2.23, 6.859, 21.604], [0.785, 0.444, 16.076], [9.248, 4.151, 19.255], [2.229, 1.61, 21.599], [8.973, 8.134, 17.417], [9.226, 3.082, 22.996], [2.25, 9.264, 19.395], [4.06, 0.226, 19.774], [5.719, 0.294, 17.826], [7.504, 1.535, 18.038], [0.459, 5.442, 19.695], [2.226, 3.081, 22.993], [7.485, 9.629, 23.369], [5.601, 5.424, 17.757], [2.047, 2.731, 17.531], [3.982, 7.189, 23.415], [2.305, 0.194, 18.039], [4.021, 5.462, 19.819], [5.729, 4.096, 19.298], [0.474, 1.452, 18.172], [4.017, 6.772, 18.27], [0.478, 1.934, 23.416], [3.98, 5.746, 21.89], [9.231, 6.86, 21.604], [3.984, 1.44, 18.055], [2.171, 4.14, 19.262], [9.229, 1.612, 21.603], [9.845, 9.519, 16.085], [0.522, 2.946, 19.557], [3.984, 9.631, 23.367], [0.483, 7.187, 23.42], [2.39, 5.519, 17.832], [9.189, 9.275, 19.337], [5.737, 9.58, 21.41], [5.73, 1.608, 21.606], [7.404, 5.505, 19.675], [9.233, 8.333, 22.993], [7.479, 5.745, 21.894], [0.459, 8.246, 19.231], [5.81, 2.829, 17.411], [3.979, 0.496, 21.889], [7.47, 4.377, 23.37], [2.236, 9.58, 21.406], [3.632, 1.126, 16.059], [5.726, 3.083, 22.995], [7.52, 0.233, 19.703], [0.435, 0.217, 19.793], [5.732, 9.358, 19.307], [9.22, 4.332, 21.412], [7.484, 7.185, 23.421], [2.226, 4.33, 21.41], [7.44, 6.79, 17.917], [0.472, 4.377, 23.366], [3.975, 4.38, 23.367], [7.421, 2.981, 19.465], [6.024, 4.567, 15.723], [9.078, 3.843, 13.341], [4.009, 8.171, 19.74], [0.703, 8.178, 15.826], [10.574, 5.267, 12.988], [3.407, 7.227, 15.116], [4.8, 9.54, 14.77], [1.973, 2.498, 15.294], [5.616, 7.993, 17.756], [5.562, 7.615, 14.554], [4.506, 3.783, 11.642], [7.439, 1.806, 13.588], [2.669, 9.383, 15.88], [7.175, 4.572, 13.916], [7.45, 1.524, 10.934], [5.536, 0.995, 14.877], [0.522, 6.742, 17.643], [6.112, 5.028, 12.147], [9.298, 0.118, 17.797], [2.533, 6.191, 12.795]]}, "notes_on_the_results": {"known_limit": "Where our DFT code holds a lanthanide's 4f shell in the core, it uses pslibrary's PAW files with an added f projector. That projector was set by agreement with VASP, so a repeat in VASP isn't wholly independent. "}, "run_times": ["melt and quench of 2 cells with the learned potential PET-MAD, 64 runs (164 atoms): 2,110 to 5,670 s each on 4 vCPUs (AMD EPYC, Intel Xeon).", "r²SCAN relaxation in VASP, 128 runs (164 atoms): 1,532 to 10,243 s each on 16 vCPUs (AMD EPYC, Intel Xeon).", "HSE06 single point in VASP, 4 runs (164 atoms): 1,679 to 2,540 s each on 16 vCPUs (AMD EPYC, Intel Xeon)."]}